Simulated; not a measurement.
{"formula": "PbSnPoSe", "space_group": "R3m", "property": "effective masses", "method": {"name": "r²SCAN+rVV10 without spin–orbit coupling or phonons, as the bare bands' conductivity masses, averaged over each edge's carriers at 300 K", "program": "The DFT code and BoltzTraP2 26.3.1", "known_error": "In our tests on two lead chalcogenides, of whose gaps spin–orbit coupling takes much, masses without it were about four times the measured ones or more."}, "notes": ["A carrier's mass is the harmonic mean over directions.", "The distance to the next band is the least at one k-point, among the states within 0.1 eV of the edge.", "Coordinates of k are in the reciprocal axes of the conventional cell.", "The remaining notes are on the crystal's structure and ground state.", "Rough estimates, from structures that learned potentials relaxed, put some other structures of this formula higher, and DFT didn't calculate them.", "Nearly all the compounds of Po from which the hull is built are copies of like elements' compounds, so a missing competing phase is likelier than usual.", "Without spin–orbit coupling, the gap in r²SCAN+rVV10 of a compound of Pb, Bi or Po can be far wider than the real one, as it is in PbTe and Bi₂Te₃.", "With spin–orbit coupling a gap in r²SCAN+rVV10 is usually too narrow, so it needn't be nearer the real one than the gap without."], "caution": "Some of these results are doubtful; see the notes after them.", "values": {"electron_mass_mₑ": 0.13, "electron_masses_by_direction_mₑ": {"in the ab plane": 0.15, "along c": 0.11}, "electron_density_of_states_mass_mₑ": 0.29, "effective_density_of_conduction_states_at_300_K_per_cm3": 3.9e+18, "conduction_bottom_at": "zone-boundary point k = (0, 0.5, 1)", "distance_to_the_next_conduction_band_eV": 0.96, "hole_mass_mₑ": 0.11, "hole_masses_by_direction_mₑ": {"in the ab plane": 0.13, "along c": 0.088}, "hole_density_of_states_mass_mₑ": 0.22, "effective_density_of_valence_states_at_300_K_per_cm3": 2.6e+18, "valence_top_at": "zone-boundary point k = (0, 0.5, 1)", "distance_to_the_next_valence_band_eV": 1.45}, "structure": {"cell": {"a": 4.458, "c": 21.976}, "sites": [["Pb", "3a", 0, 0, 0], ["Sn", "3a", 0, 0, 0.4841], ["Po", "3a", 0, 0, 0.2336], ["Se", "3a", 0, 0, 0.7377]], "relaxed_in": "r²SCAN+rVV10", "starting_structure": "a guess, made by putting other elements into another crystal's structure, with its cell estimated from like compounds, by learned potentials and a fit to DFT's volumes"}, "ground_state": {"method": "r²SCAN+rVV10", "program": "dft", "energy_above_hull_meV_per_atom": 36, "magnetic_order": "none"}, "notes_on_the_results": {"notes": ["Spin–orbit coupling, which is left out, takes much of HSE06's gap, so the real masses may be far from these, and even several times lighter.", "With spin–orbit coupling HSE06 leaves little or no gap, so the real crystal may be a semimetal without these band edges."]}, "run_times": {"this_property": ["r²SCAN+rVV10 single point with band energies, 4 runs (4 atoms, 196 k-points): from 29 s (bands at 58 k-points) to 63 s (bands at 259 k-points) on 4 vCPUs (Intel Xeon), summing to 3.5 min.", "r²SCAN+rVV10 single point with band energies, 2 runs (4 atoms, 196 k-points, bands at 320 k-points): 20 s each on 16 vCPUs (Intel Xeon).", "BoltzTraP2, band interpolation and Boltzmann transport (4 atoms, 2 bands, 814 irreducible k-points): 33 s on 4 vCPUs (AMD EPYC).", "Together these used 27 vCPU-minutes."]}}